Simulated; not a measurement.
{"formula": "Ba3SrGe2O8", "space_group": "P-3m1", "property": "electric field gradients and quadrupole couplings", "method": {"name": "r²SCAN", "program": "dft", "known_error": "In our tests on 74 crystals, 83 quadrupole couplings of various elements lay typically 10% from the measured ones, and within 25% four times in five, though small ones can be far off."}, "notes": ["The gradients are for atoms at rest. Vzz is the tensor's principal value of largest size. A coupling is the size of eQVzz/h, for the isotope's tabulated quadrupole moment Q (Stone, IAEA, INDC(NDS)-0833, 2021). A site's number counts its element's sites in the structure's order.", "The remaining notes are on the crystal's structure and ground state.", "The gap in r²SCAN is typically 20 to 30% too narrow, by our tests."], "structure": {"cell": {"a": 5.999, "c": 7.609}, "sites": [["Ba", "1a", 0, 0, 0], ["Ba", "2d", "1/3", "2/3", 0.3351], ["Sr", "1b", 0, 0, 0.5], ["Ge", "2d", "1/3", "2/3", 0.794], ["O", "2d", "1/3", "2/3", 0.0207], ["O", "6i", 0.1771, 0.8229, 0.7026]], "relaxed_in": "r²SCAN", "starting_structure": "a calculated one from the Alexandria database"}, "values": {"sites": {"Ba1": {"Vzz_1e21_V_per_m2": -12.0, "asymmetry": 0.0, "isotope": "137Ba", "quadrupole_coupling_size_MHz": 68.5, "highest_NQR_line_MHz": 34.2}, "Ba2": {"Vzz_1e21_V_per_m2": -8.05, "asymmetry": 0.0, "isotope": "137Ba", "quadrupole_coupling_size_MHz": 45.9, "highest_NQR_line_MHz": 23.0}, "Sr": {"Vzz_1e21_V_per_m2": -6.78, "asymmetry": 0.0, "isotope": "87Sr", "quadrupole_coupling_size_MHz": 50.0, "highest_NQR_line_MHz": 8.33}, "Ge": {"Vzz_1e21_V_per_m2": -4.9, "asymmetry": 0.0, "isotope": "73Ge", "quadrupole_coupling_size_MHz": 23.2, "highest_NQR_line_MHz": 3.87}, "O1": {"Vzz_1e21_V_per_m2": 7.88, "asymmetry": 0.0, "Vzz_axis": "along c (towards a neighbouring Ge)", "isotope": "17O", "quadrupole_coupling_size_MHz": 4.88, "highest_NQR_line_MHz": 1.46}, "O2": {"Vzz_1e21_V_per_m2": 6.35, "asymmetry": 0.04, "Vzz_axis": "towards a neighbouring Ge", "isotope": "17O", "quadrupole_coupling_size_MHz": 3.93, "highest_NQR_line_MHz": 1.18}}}, "ground_state": {"method": "r²SCAN", "program": "dft", "energy_above_hull_meV_per_atom": 36, "magnetic_order": "none"}, "notes_on_the_results": {"notes": ["By Löwdin's projections, O1's p orbital along the axis of Vzz holds 1.53 electrons, and the two across it 1.75 each on average; O2's p orbital along the axis of Vzz holds 1.56 electrons, and the two across it 1.74 each on average. These counts move charge from anions to cations, so they compare only between sites with like neighbours, and to about 0.03 electron. In our tests such counts followed large changes of a gradient, but not always those of about 10%."]}, "run_times": {"this_property": ["r²SCAN single point with electric field gradients (14 atoms, 240 k-points): 14 s on 4 vCPUs (AMD EPYC).", "r²SCAN single point (14 atoms, 240 k-points): 18 s on 4 vCPUs (AMD EPYC).", "Together these used 2.1 vCPU-minutes."]}}